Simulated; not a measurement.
{"formula": "Sr2Bi2CuO6", "space_group": "Cccm", "property": "magnetic ground state among collinear orders", "method": {"name": "r²SCAN+U+rVV10 (U = 3 eV on Cu)", "program": "dft", "known_error": "It can choose the wrong order, or give one to a crystal that really has none, and on three antiferromagnets of divalent Cu in our tests, r²SCAN with a U made the strongest coupling 1.3 to 1.9 times the measured one. Its competing phases and elements may have used any of our builds. Put on one zero, their energies agreed within 0.13 meV per atom in nine of ten, but about one magnetic run in fifty ended in another state."}, "notes": ["The moments are spins alone, and a site's is that within a sphere whose radius is about 0.4 of its atom's shortest bond.", "The values with spin–orbit coupling rest on a further run, with no atom moved and the spins started along c. All the others leave it out."], "caution": "Some of these results are doubtful; see the notes after them.", "values": {"magnetic_order": "antiferromagnetic", "kind_of_order_is_decided_in_this_method": true, "net_moment_μB_per_formula_unit": 0.0, "site_moments_μB": {"Cu": [0.51, -0.51]}, "with_spin_orbit": {"sizes_of_spin_moments_μB": {"Cu": 0.51}}, "without_it_on_the_same_k_points": {"sizes_of_spin_moments_μB": {"Cu": 0.52}}, "list_of_orders": [{"order": "the ground state's order (spins opposed in all of the Cu–Cu pairs at 3.72 Å, none at 5.09 Å and all at 12.67 Å)", "energy_meV_per_magnetic_atom": -54}, {"order": "spins opposed in all of the Cu–Cu pairs at 3.72 Å, none at 5.09 Å and none at 12.67 Å", "energy_meV_per_magnetic_atom": -54}, {"order": "spins opposed in half of the Cu–Cu pairs at 3.72 Å, none at 5.09 Å and half at 12.67 Å", "energy_meV_per_magnetic_atom": -36}, {"order": "spins opposed in half of the Cu–Cu pairs at 3.72 Å, all at 5.09 Å and half at 12.67 Å", "energy_meV_per_magnetic_atom": -21}, {"order": "parallel spins (0.4 μB on Cu)", "energy_meV_per_magnetic_atom": 0}]}, "structure": {"cell": {"a": 5.485, "b": 24.921, "c": 5.08}, "sites": [["Sr", "8l", 0.2465, 0.6802, 0], ["Bi", "8l", 0.2279, 0.064, 0], ["Cu", "4e", 0.25, 0.25, 0], ["O", "8h", 0, 0.2488, 0.25], ["O", "8l", 0.1572, 0.933, 0], ["O", "8l", 0.2287, 0.3557, 0]], "relaxed_in": "r²SCAN+U+rVV10 (U = 3 eV on Cu)", "starting_structure": "a calculated one from the Open Quantum Materials Database"}, "ground_state": {"method": "r²SCAN+U+rVV10", "program": "dft", "energy_above_hull_meV_per_atom": 51}, "notes_on_the_results": {"notes": ["By their coarse meshes of k-points, the list's energies can be several meV off.", "Spins are opposed in all of the Cu–Cu pairs at 3.74 Å and in none at 5.08 Å. The spins form alternating (110) layers, 2.7 Å apart. The pairs that O bridges at over 140° are Cu–O–Cu at 3.74 Å (178°), all opposed.", "This is the lowest state found from eight collinear starts. The list's distances and energies, per Cu, are from rougher runs with fewer k-points, on the structure relaxed from parallel spins. With the two compared states relaxed and with the full k-points, this state lies 85 meV per Cu below parallel spins. The list leaves out further states, from −9.8 up.", "The electrons with a U may settle in several states, and this is the lowest that a search found in this cell.", "The crystal comes out as a metal with its U, which suits insulators: a U favours moments, and an order of charges or orbitals that would open a gap can be missed."]}}